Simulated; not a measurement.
{"formula": "BaLaPd4Sn2", "space_group": "P-6m2", "property": "Mössbauer parameters", "of": {"nucleus": "119Sn"}, "method": {"name": "r²SCAN", "program": "dft", "known_error": "In our tests its isomer shifts missed 27 measured ones by 0.12 mm/s on average, and its splittings were typically a quarter off, and too large for tin(II)."}, "notes": ["The parameters are for atoms at rest. Velocities are for the γ ray of 23.87 keV. The splitting has the sign of eQVzz, for the excited level's tabulated quadrupole moment Q of −132 mb (Stone, IAEA, INDC(NDS)-0833, 2021).", "The isomer shift is against CaSnO₃ or SnO₂, from the density at the nucleus by a straight line that is fitted to the measured shifts of 27 sites. How well it ranks similar crystals hasn't been tested.", "Spin–orbit coupling is left out, which can move the gradients at and beside Sn. In our tests it moved some heavy elements' by next to nothing, and Bi's in Bi₂Se₃ by over half."], "structure": {"cell": {"a": 4.636, "c": 10.417}, "sites": [["Ba", "1a", 0, 0, 0], ["La", "1d", "1/3", "2/3", 0.5], ["Pd", "2g", 0, 0, 0.3218], ["Pd", "2h", "1/3", "2/3", 0.216], ["Sn", "2i", "2/3", "1/3", 0.2648]], "relaxed_in": "r²SCAN", "starting_structure": "a calculated one from the Open Quantum Materials Database"}, "values": {"sites": {"Sn": {"isomer_shift_mm_per_s": 1.63, "quadrupole_splitting_mm_per_s": -0.94, "Vzz_1e21_V_per_m2": 11.4, "asymmetry": 0, "Vzz_axis": "along c"}}}, "ground_state": {"method": "r²SCAN", "program": "dft", "energy_above_hull_meV_per_atom": 38, "magnetic_order": "none"}, "notes_on_the_results": {"notes": ["By Löwdin's projections, Sn's valence shell holds 1.35 s and 2.96 p electrons, of which the p orbital along the axis of Vzz holds 0.96 electrons, and the two across it 1.00 each on average. These counts move charge from anions to cations, so they compare only between sites with like neighbours, and to about 0.03 electron. In our tests an imbalance of under 0.2 electron followed the gradient poorly. In a few test crystals an s electron was worth about +3.6 mm/s of shift, and a p electron −0.4."]}, "run_times": {"this_property": ["r²SCAN single point with electric field gradients (8 atoms, 2,400 k-points): 22 s on 16 vCPUs (AMD EPYC).", "r²SCAN single point with electric field gradients (8 atoms, 1,176 k-points): 45 s on 4 vCPUs (AMD EPYC).", "r²SCAN single point (8 atoms, 605 k-points): 28 s on 4 vCPUs (AMD EPYC).", "Together these used 11 vCPU-minutes."]}}